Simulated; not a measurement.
{"formula": "CsCuF6", "space_group": "R-3m", "property": "Bader charges", "method": {"name": "r²SCAN, with Bader's analysis of the density", "program": "our DFT code", "known_error": "In our tests on over 100 crystals, our DFT code's and VASP's mean charges of an element differed by 0.01 e in the median, and by about 0.3 e at most, in perchlorates, where our DFT code's match a calculation with all the electrons."}, "notes": ["A Bader charge is not an oxidation state: in a salt it's usually smaller, and in an alloy it also counts how the atoms share the space.", "Our own script averages the atoms' charges, and gives any maximum of the density on a bond between two like atoms of a non-metal or metalloid to those atoms.", "The remaining notes are on the crystal's structure and ground state.", "In our tests on oxides and fluorides of Cu or Ag that is beyond divalent, the gap in r²SCAN was typically 45 to 65% narrower than HSE06's, which may itself be too wide."], "values": {"mean_charges_e": {"Cs": 0.99, "Cu": 1.93, "F": -0.49}, "mean_basin_volumes_Å3": {"Cs": 34.0, "Cu": 5.8, "F": 15.9}}, "structure": {"cell": {"a": 7.752, "c": 7.795}, "sites": [["Cs", "3a", 0, 0, 0], ["Cu", "3b", 0, 0, 0.5], ["F", "18h", 0.1066, 0.8934, 0.6314]], "relaxed_in": "r²SCAN", "starting_structure": "a calculated one from the Alexandria database"}, "ground_state": {"method": "r²SCAN", "program": "our DFT code", "energy_above_hull_meV_per_atom": 35, "magnetic_order": "none"}, "notes_on_the_results": {"notes": ["The remaining notes are on the crystal's structure and ground state.", "Another structure of this formula, one from Alexandria in space group R-3m too but with its atoms arranged differently, lies 10 meV per atom below the crystal."]}, "run_times": {"this_property": ["Our DFT code, r²SCAN single point with Bader charges (8 atoms, 7×7×7 k-mesh): 15 s on 4 vCPUs (Intel Xeon)."]}}